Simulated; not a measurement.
{"formula": "NiPd5", "space_group": "P4/mmm", "property": "surface energy and work function", "of": {"face": "(0 0 1)", "terminations": ["Pd, with Pd at 1.98 Å, Pd at 3.97 Å, Pd at 5.98 Å and Ni at 7.66 Å beneath it as cut", "Pd, with Ni at 1.68 Å beneath it as cut"]}, "method": {"name": "r²SCAN on a slab", "program": "dft", "known_error": "In our r²SCAN tests on four faces of Fe and Ni, work functions were 0.25 to 1.0 eV too low, and Fe's mean surface energy matched measurement; other magnets' are untested."}, "notes": ["The slab was started in the crystal's magnetic order, and no other was tried at the face.", "The surface stress is rough: in our test on one face of a metal, it went from 0.8 to 1.9 N/m with the mesh and the thickness.", "The moments are sizes, for each element's outermost atoms, however deep those lie. Each is within a sphere whose radius is about 0.4 of its atom's shortest bond, so a change in that bond at the face changes the value by that alone.", "The cut breaks 53.0 Pd–Pd (2.79 Å) bonds per nm², for the two new faces together.", "The slab's two sides differ, so its energy and stress are their means, and any pair of numbers is in the order of the terminations.", "The slab is bare and stoichiometric. A learned potential (PET-OMat) chose its cut and starting positions, from which r²SCAN relaxed it, with its middle held. A reconstruction may have been missed, and no other thickness was tried.", "The remaining notes are on the crystal's structure and ground state.", "r²SCAN can give a metal moments that are too large, or that the real one lacks, and can choose the wrong order."], "values": {"mean_surface_energy_J_per_m2": 1.7, "work_function_eV": [5.07, 4.85], "mean_tensile_surface_stress_averaged_over_directions_N_per_m": 1.8, "outer_atoms_move_out_from_slab_middle_A": [{"Pd": -0.05}, {"Pd": -0.02}], "moment_within_spheres_of_topmost_atoms_μB": [{"Pd": 0.32, "Ni": 1.13}, {"Pd": 0.3, "Ni": 1.13}], "their_moment_within_spheres_in_the_crystal_μB": [{"Pd": 0.31, "Ni": 1.11}, {"Pd": 0.38, "Ni": 1.11}]}, "structure": {"cell": {"a": 2.748, "c": 11.352}, "sites": [["Ni", "1a", 0, 0, 0], ["Pd", "1d", 0.5, 0.5, 0.5], ["Pd", "2g", 0, 0, 0.3253], ["Pd", "2h", 0.5, 0.5, 0.1484]], "relaxed_in": "r²SCAN", "starting_structure": "a calculated one from the Alexandria database", "slab": {"atoms": 6, "thickness_A": 11.4, "surface_cell": {"a": 2.75, "b": 2.75, "gamma": 90.0}}}, "ground_state": {"method": "r²SCAN", "program": "dft", "energy_above_hull_meV_per_atom": 2, "magnetic_order": "ferromagnetic"}, "notes_on_the_results": {"notes": ["Another cut of this face gives 1.72 J/m², as the mean of its two sides."]}, "run_times": {"this_property": ["The learned potential PET-OMat, first guess at the structure, which DFT may not use (6 atoms): 15 s on 4 vCPUs (AMD EPYC).", "The learned potential PET-OMat, screening and relaxations of candidate slabs, 3 runs (at most 96 atoms): from 21 s (1 face) to 4.8 min (14 faces) on 16 vCPUs, summing to 6.8 min.", "r²SCAN relaxation in a fixed cell, 6 runs (spin-polarised, cell with vacuum): from 14 s (6 atoms, 196 k-points, 4 steps) to 14 min (48 atoms, 28 k-points, 8 steps) on 16 vCPUs (AMD EPYC), summing to 22 min.", "r²SCAN single point, 8 runs (spin-polarised): from 17 s (6 atoms, 2,400 k-points) to 6.6 min (48 atoms, 60 k-points, cell with vacuum) on 16 vCPUs (AMD EPYC), summing to 18 min.", "r²SCAN single point, 2 runs (6 atoms, 400 k-points, spin-polarised, cell with vacuum): 36 to 38 s each on 4 vCPUs (AMD EPYC).", "Together these used 13 vCPU-hours.", "These runs were for 6 cuts of its faces together."]}}